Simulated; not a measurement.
{"material": "amorphous SiO₂/largely crystalline HfO₂ with an oxide layer of 50% Ge and 50% Lu, at 10.9×10¹⁴ cations/cm²", "family": "thinner and thicker dipole layers between amorphous silica and largely crystalline hafnia", "design": {"dopant": "Ge", "codopant": "Lu", "share": 50, "cations": 12}, "added_cations_1e14_per_cm2": {"Ge": 5.44, "Lu": 5.44}, "method": "Learned potentials made this structure. NEP89 quenched the two films, and PET-MAD relaxed them, and then, with every mass set to 25 u, melted the middle of the stack at 5000 K, held it at 3200 K for 4.5 ps, cooled it to 1400 K in 9 ps and then to 100 K, and relaxed it. r²SCAN at 500 eV (PAW, Γ point, dipole correction) then relaxed it for up to 12 steps, towards 0.12 eV/Å. Atoms tagged 0 stayed where the potentials put them, and those tagged 2 moved as one body. The undoped stacks' and crystalline oxides' values were calculated beforehand in the DFT code, with the same PAW files. A threshold shift is the vacuum step of a blank, which is the same stack with a layer of HfO₂, less this stack's. The blank's layer has as many cations as this one. What HSE06 adds to the blank is taken from a blank with eight. No cell was tested for whether bonds still join the silica to the hafnia.", "check_against_measurements": "At this dose the method failed its check. With La, Al and Y, mean shifts from the blank were 0.37 V off, where predicting no shift gives 0.29, though the three came out in the measured order. From the stack with no layer, which wasn't the check's zero, they were 0.20 V off. The measured values were interpolated or scaled from other doses, and the other elements and quantities are unchecked at this one. No measured shift was compared for Ge. No measured shift was compared for Lu.", "limits": "There is no silicon channel, gate metal or fixed charge, and the layer was put at the interface by hand. The potentials have no explicit long-range electrostatics. PET-MAD's energies favour large dipoles more than r²SCAN's do, so it probably exaggerates differences between layers. The slab's free faces can set its gap. The melt's height is fixed by an assumed volume for each oxide, which the added thickness mostly repeats.", "note": "This is one small glass. Its step scatters from glass to glass by 0.6 to 1.2 V, depending on the layer, so only the mean of many is a prediction. A state's shares are as the DFT code divides it among the atoms, and another division would give other shares.", "zero_of_the_shifts": "The blank only adds HfO₂ to HfO₂, which should shift nothing, yet its vacuum step lies 0.41 ± 0.05 V from that of the stack with no layer, for an unknown cause. So the zero of these shifts is unsure by about that much, and those from the blank were mostly more negative than the measured ones. This layer's mean shift is negative from the blank and positive from the stack with no layer, so the calculation doesn't show which way it moves a threshold.", "threshold_shift_of_all_cells_V": {"mean": -0.181, "standard_error": 0.082, "cells": 127, "mean_from_the_stack_with_no_layer": 0.219}, "r2SCAN": {"vacuum_step_hafnia_less_silica_eV": -2.566, "slab_gap_eV": 2.721, "highest_filled_state_shares": {"O": 0.92, "Si": 0.02, "Hf": 0.0, "Ge": 0.0, "Lu": 0.05}, "lowest_empty_state_shares": {"O": 0.53, "Si": 0.0, "Hf": 0.38, "Ge": 0.07, "Lu": 0.02}, "threshold_shift_V": 1.469, "largest_force_left_eV_per_angstrom": 0.051, "dopants": {"Ge": {"effective_coordination_number": 4.37, "oxygen_bond_angstrom": 1.796, "share_of_its_oxygens_on_Si": 0.21, "share_of_its_oxygens_on_Hf": 0.54}, "Lu": {"effective_coordination_number": 5.19, "oxygen_bond_angstrom": 2.206, "share_of_its_oxygens_on_Si": 0.33, "share_of_its_oxygens_on_Hf": 0.44}}, "Si_O_Si_bridges": 41, "oxygens_on_one_Si": 14, "O_O_bonds": 0}, "structure_from_the_learned_potentials": {"cell_angstrom": [10.5, 10.5, 31.0], "elements": "O O Si O Si Si Si O O O O Si O O O O O O O Si O Si O Si O Si Si O O Si O Si O O O O O Si O O Si O Si Si O O Si O O O O Si Si O O O Si O Si O O O O O O O O Si O Si Si O O O O O Hf O O Hf Hf Hf O O Hf O O O O O Hf O O Hf Hf Hf Hf O O O O O Hf O Hf O O O Hf O O O O O O O Hf Hf Hf Hf Hf O Hf Hf O O O O O O Hf O O Hf O O O Hf O O Hf O O O O O O O Ge O O O Lu Ge O Lu O Ge O O O Lu O Ge O O Lu O O Lu Ge O Lu O Ge O O", "tags": "101011100100100101101010100100100100001110111010000001001110011101100010112121111111211222211212121111211221211222221111112121111111211112211111111111111111111111111111111111111", "positions_angstrom": [[3.686, 1.406, 10.158], [4.858, 1.587, 7.778], [4.918, 6.728, 9.689], [4.294, 5.002, 6.857], [0.475, 5.082, 11.607], [3.46, 1.716, 11.717], [4.424, 4.462, 16.41], [9.667, 4.363, 6.261], [8.791, 8.791, 8.404], [1.86, 5.137, 10.783], [9.619, 6.216, 7.924], [8.195, 3.984, 6.882], [4.355, 5.501, 10.604], [8.882, 0.385, 5.31], [7.023, 5.058, 6.526], [9.901, 4.928, 10.42], [2.601, 3.229, 6.045], [2.182, 0.838, 12.206], [9.232, 2.566, 10.648], [2.325, 1.642, 6.146], [4.773, 7.698, 13.447], [7.65, 1.052, 6.156], [9.142, 8.626, 18.885], [9.894, 7.629, 8.661], [7.161, 1.458, 11.797], [5.708, 5.776, 7.114], [1.197, 8.036, 6.385], [1.201, 8.896, 11.591], [0.794, 8.129, 7.982], [0.125, 5.529, 6.831], [5.519, 7.772, 10.739], [8.999, 10.402, 8.41], [2.305, 1.253, 7.749], [5.846, 3.609, 12.787], [0.942, 1.291, 5.403], [7.701, 0.554, 7.708], [5.988, 5.991, 8.701], [3.509, 1.893, 8.656], [4.692, 1.312, 12.668], [9.362, 8.55, 12.794], [3.238, 4.95, 11.593], [0.524, 9.231, 5.532], [5.132, 8.577, 12.132], [6.129, 2.002, 12.944], [0.315, 6.471, 12.416], [8.339, 3.732, 8.479], [2.348, 9.702, 12.349], [3.242, 3.494, 8.665], [4.696, 9.592, 7.222], [5.389, 7.23, 6.452], [7.774, 2.646, 6.103], [4.857, 0.524, 6.52], [4.173, 8.086, 7.129], [7.391, 4.452, 10.825], [3.883, 7.493, 8.623], [3.593, 0.827, 5.537], [8.687, 3.947, 10.036], [6.437, 9.39, 12.557], [10.403, 7.93, 11.782], [1.544, 5.079, 7.491], [6.196, 0.616, 5.622], [0.544, 3.897, 12.756], [3.207, 3.31, 11.987], [9.973, 7.576, 10.258], [0.556, 6.672, 5.764], [8.936, 0.186, 10.005], [3.109, 5.577, 13.076], [10.387, 0.167, 5.89], [2.803, 8.039, 6.269], [2.924, 4.26, 7.26], [8.666, 1.178, 11.246], [10.269, 0.291, 7.5], [5.182, 2.738, 22.372], [8.633, 1.154, 22.856], [6.207, 4.539, 23.866], [5.574, 4.364, 20.128], [1.932, 6.285, 24.843], [5.142, 6.297, 22.248], [1.76, 5.591, 15.416], [2.054, 6.271, 20.749], [5.759, 6.401, 19.971], [0.389, 3.013, 18.831], [4.714, 2.101, 19.151], [8.658, 8.048, 22.816], [9.617, 1.036, 24.621], [1.442, 4.977, 19.098], [7.209, 0.933, 19.404], [6.206, 1.038, 23.874], [8.403, 2.786, 24.968], [3.262, 8.037, 24.805], [7.095, 6.291, 23.248], [2.037, 8.451, 16.491], [2.313, 9.294, 13.934], [1.932, 9.782, 24.847], [4.162, 7.994, 22.975], [7.096, 2.787, 23.249], [8.871, 1.124, 20.751], [8.401, 6.28, 24.964], [7.577, 6.285, 21.126], [0.995, 8.039, 19.938], [3.087, 8.065, 21.222], [2.66, 9.888, 22.944], [9.619, 4.537, 24.608], [2.276, 2.369, 18.811], [10.068, 2.323, 13.7], [3.258, 1.034, 24.794], [0.181, 2.778, 23.905], [7.665, 9.926, 21.278], [7.096, 9.788, 23.252], [8.557, 4.545, 22.884], [2.661, 6.293, 22.928], [8.401, 9.782, 24.974], [0.18, 6.284, 23.908], [0.18, 9.782, 23.916], [6.205, 8.038, 23.875], [0.892, 4.532, 25.681], [4.099, 4.427, 22.911], [4.124, 1.106, 23.0], [5.753, 10.207, 20.327], [6.642, 2.958, 18.98], [3.671, 4.056, 19.251], [9.72, 1.4, 18.847], [9.618, 8.037, 24.617], [8.968, 4.68, 20.9], [3.26, 4.538, 24.793], [2.979, 4.452, 21.154], [10.244, 3.084, 20.72], [3.585, 0.494, 20.738], [7.639, 2.822, 21.101], [7.285, 2.309, 17.182], [0.643, 8.641, 17.87], [5.188, 9.823, 22.343], [0.892, 1.037, 25.69], [9.464, 8.175, 20.751], [8.312, 4.405, 18.977], [0.091, 6.685, 17.39], [4.673, 10.028, 18.615], [1.931, 2.783, 24.841], [0.891, 8.031, 25.688], [1.959, 10.202, 18.897], [1.928, 9.687, 20.901], [10.319, 6.197, 21.016], [3.777, 6.205, 19.491], [2.797, 2.711, 23.045], [9.089, 1.849, 15.455], [6.542, 1.786, 14.505], [10.39, 10.048, 21.111], [7.352, 6.19, 13.013], [5.972, 7.15, 16.492], [7.6, 4.545, 15.817], [1.286, 1.978, 14.701], [4.711, 8.396, 16.287], [2.377, 3.856, 14.196], [1.284, 5.346, 17.122], [4.136, 3.452, 15.247], [3.129, 7.296, 14.696], [3.023, 4.648, 17.327], [7.598, 2.853, 15.457], [4.807, 5.963, 15.836], [5.328, 4.077, 17.681], [6.546, 6.576, 18.072], [1.76, 0.012, 15.592], [6.692, 10.139, 16.604], [5.024, 10.044, 16.864], [10.438, 10.089, 16.688], [5.858, 8.334, 20.203], [7.59, 8.076, 13.659], [8.41, 3.525, 13.523], [0.026, 4.058, 17.125], [8.517, 0.482, 17.242], [7.285, 4.578, 12.576], [3.774, 9.377, 11.689], [8.552, 5.714, 17.2], [7.527, 7.39, 15.791], [3.365, 0.886, 18.777], [9.61, 0.858, 12.523], [3.586, 0.619, 16.741]]}, "structure_after_r2SCAN": {"cell_angstrom": [10.5, 10.5, 31.0], "elements": "O O Si O Si Si Si O O O O Si O O O O O O O Si O Si O Si O Si Si O O Si O Si O O O O O Si O O Si O Si Si O O Si O O O O Si Si O O O Si O Si O O O O O O O O Si O Si Si O O O O O Hf O O Hf Hf Hf O O Hf O O O O O Hf O O Hf Hf Hf Hf O O O O O Hf O Hf O O O Hf O O O O O O O Hf Hf Hf Hf Hf O Hf Hf O O O O O O Hf O O Hf O O O Hf O O Hf O O O O O O O Ge O O O Lu Ge O Lu O Ge O O O Lu O Ge O O Lu O O Lu Ge O Lu O Ge O O", "tags": "101011100100100101101010100100100100001110111010000001001110011101100010112121111111211222211212121111211221211222221111112121111111211112211111111111111111111111111111111111111", "positions_angstrom": [[3.7, 1.39, 10.149], [4.858, 1.587, 7.778], [4.915, 6.725, 9.669], [4.294, 5.002, 6.857], [0.437, 5.109, 11.615], [3.449, 1.716, 11.692], [4.46, 4.453, 16.328], [9.667, 4.363, 6.261], [8.791, 8.791, 8.404], [1.802, 5.118, 10.755], [9.619, 6.216, 7.924], [8.195, 3.984, 6.882], [4.313, 5.505, 10.559], [8.882, 0.385, 5.31], [7.023, 5.058, 6.526], [9.804, 4.957, 10.493], [2.601, 3.229, 6.045], [2.169, 0.826, 12.159], [9.227, 2.57, 10.658], [2.325, 1.642, 6.146], [4.837, 7.71, 13.4], [7.65, 1.052, 6.156], [9.189, 8.67, 18.785], [9.894, 7.629, 8.661], [7.128, 1.471, 11.755], [5.708, 5.776, 7.114], [1.197, 8.036, 6.385], [1.186, 8.908, 11.523], [0.794, 8.129, 7.982], [0.125, 5.529, 6.831], [5.548, 7.747, 10.717], [8.999, 10.402, 8.41], [2.305, 1.253, 7.749], [5.824, 3.604, 12.805], [0.942, 1.291, 5.403], [7.701, 0.554, 7.708], [5.988, 5.991, 8.701], [3.509, 1.893, 8.656], [4.659, 1.31, 12.666], [9.36, 8.581, 12.761], [3.198, 4.949, 11.535], [0.524, 9.231, 5.532], [5.152, 8.588, 12.07], [6.106, 1.992, 12.915], [0.331, 6.506, 12.423], [8.339, 3.732, 8.479], [2.352, 9.692, 12.266], [3.242, 3.494, 8.665], [4.696, 9.592, 7.222], [5.389, 7.23, 6.452], [7.774, 2.646, 6.103], [4.857, 0.524, 6.52], [4.173, 8.086, 7.129], [7.313, 4.388, 10.799], [3.883, 7.493, 8.623], [3.593, 0.827, 5.537], [8.647, 3.938, 10.038], [6.437, 9.437, 12.482], [10.397, 7.942, 11.756], [1.544, 5.079, 7.491], [6.196, 0.616, 5.622], [0.526, 3.924, 12.761], [3.186, 3.31, 11.95], [9.956, 7.556, 10.254], [0.556, 6.672, 5.764], [8.933, 0.187, 10.002], [3.092, 5.587, 13.017], [10.387, 0.167, 5.89], [2.803, 8.039, 6.269], [2.924, 4.26, 7.26], [8.64, 1.177, 11.231], [10.269, 0.291, 7.5], [5.255, 2.724, 22.277], [8.718, 1.135, 22.743], [6.29, 4.526, 23.749], [5.606, 4.343, 20.053], [2.015, 6.272, 24.726], [5.205, 6.278, 22.156], [1.779, 5.595, 15.334], [2.114, 6.256, 20.649], [5.793, 6.366, 19.866], [0.447, 3.0, 18.718], [4.756, 2.1, 19.042], [8.748, 8.029, 22.702], [9.7, 1.024, 24.503], [1.496, 4.936, 19.026], [7.269, 0.916, 19.319], [6.289, 1.026, 23.756], [8.486, 2.773, 24.85], [3.345, 8.024, 24.687], [7.178, 6.278, 23.13], [2.099, 8.446, 16.4], [2.339, 9.272, 13.848], [2.016, 9.77, 24.729], [4.241, 7.984, 22.855], [7.179, 2.775, 23.131], [8.947, 1.12, 20.627], [8.484, 6.268, 24.846], [7.613, 6.25, 21.037], [1.05, 8.046, 19.855], [3.15, 8.054, 21.116], [2.729, 9.88, 22.834], [9.702, 4.524, 24.49], [2.324, 2.33, 18.698], [10.07, 2.321, 13.648], [3.341, 1.022, 24.676], [0.264, 2.766, 23.787], [7.743, 9.899, 21.175], [7.179, 9.776, 23.134], [8.647, 4.535, 22.77], [2.732, 6.284, 22.823], [8.484, 9.77, 24.856], [0.263, 6.271, 23.79], [0.263, 9.77, 23.799], [6.288, 8.026, 23.757], [0.976, 4.519, 25.563], [4.182, 4.414, 22.791], [4.203, 1.095, 22.887], [5.821, 10.17, 20.228], [6.679, 2.946, 18.879], [3.705, 4.028, 19.151], [9.797, 1.379, 18.741], [9.701, 8.024, 24.499], [9.022, 4.678, 20.776], [3.343, 4.526, 24.675], [3.041, 4.44, 21.064], [10.288, 3.069, 20.607], [3.673, 0.468, 20.631], [7.695, 2.81, 21.009], [7.28, 2.249, 17.105], [0.731, 8.645, 17.765], [5.26, 9.814, 22.256], [0.975, 1.024, 25.572], [9.538, 8.193, 20.626], [8.334, 4.408, 18.873], [0.152, 6.685, 17.342], [4.786, 10.024, 18.496], [2.014, 2.771, 24.724], [0.974, 8.018, 25.571], [2.056, 10.172, 18.792], [2.002, 9.679, 20.798], [10.37, 6.186, 20.886], [3.813, 6.19, 19.391], [2.863, 2.693, 22.931], [9.111, 1.829, 15.413], [6.533, 1.732, 14.467], [10.464, 10.067, 21.003], [7.426, 6.167, 12.976], [6.007, 7.12, 16.398], [7.589, 4.496, 15.783], [1.302, 1.974, 14.645], [4.759, 8.373, 16.215], [2.385, 3.842, 14.141], [1.328, 5.345, 17.033], [4.149, 3.434, 15.183], [3.156, 7.279, 14.598], [3.055, 4.644, 17.242], [7.602, 2.812, 15.382], [4.837, 5.946, 15.746], [5.356, 4.087, 17.608], [6.575, 6.572, 17.987], [1.819, 0.02, 15.482], [6.778, 10.069, 16.439], [5.111, 10.031, 16.738], [10.506, 10.08, 16.59], [5.9, 8.297, 20.162], [7.568, 8.089, 13.599], [8.388, 3.487, 13.497], [0.059, 4.064, 17.03], [8.576, 0.443, 17.152], [7.269, 4.557, 12.545], [3.777, 9.355, 11.618], [8.597, 5.706, 17.073], [7.582, 7.322, 15.723], [3.451, 0.864, 18.652], [9.583, 0.848, 12.51], [3.668, 0.609, 16.638]]}, "run_times": ["melt and quench of 2 cells with the learned potential PET-MAD, 64 runs (177 atoms): 4,263 to 6,006 s each on 4 vCPUs (AMD EPYC).", "r²SCAN relaxation, 127 runs (177 atoms): 154 to 1,325 s each on 16 vCPUs (AMD EPYC, Intel Xeon).", "HSE06 single point, 4 runs (177 atoms): 616 to 988 s each on 16 vCPUs (AMD EPYC, Intel Xeon).", "r²SCAN relaxation (177 atoms): 655 s on 16 vCPUs (Intel Xeon)."]}